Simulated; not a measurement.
{"formula": "K2NiBr2Cl2", "space_group": "Fmmm", "property": "orbital make-up of the electronic states", "method": {"name": "r²SCAN+U+rVV10 (U = 2.4 eV on Ni), with Löwdin's projections of the states", "program": "our DFT code", "known_error": "In our tests on eleven compounds of Cr to Ni, VASP's U, which acts on other orbitals than our DFT code's, gave the d states 1 to 9 points more of the valence edge, in one made the lowest empty state another band's, and moved the d states' centre up by up to 0.4 eV and the anion's p down by up to 0.6 in the five where those were compared, while another choice of orbitals often changes a share by 10 to 60% of itself."}, "notes": ["Our DFT code projects the states on free atoms' orbitals, made orthogonal by Löwdin's method, and our own script averages over energy, so counts and shares are approximate.", "A shell's centre is the mean energy of the middle 80% of its filled states, over all its element's atoms, and its marks are the means around their 10% and 90% points. Its count includes its share of the bonds, so a formally empty shell has one too.", "Energies are from the valence-band top, and states are counted down to −12 eV, or −17 for K 3p, Br 4p and Cl 3p. A shell may have gaps between its marks, so its centre is a mean and needn't be a level. Weight in a distant band can pull a mark far out, and the centre too.", "The U lowers the filled states of the shell that it acts on and raises the empty ones, so these figures depend on its size.", "The shares of the highest filled and the lowest empty state are means over any states that are degenerate with them. Those within 0.3 eV can differ, since a flatter band nearby can outweigh that state.", "The rest of the states lies in shells that aren't named, such as most elements' outer s, or in no orbital, as between the atoms. Most metals' empty p shells aren't projected on, so their neighbours' counts and shares take in part of that weight.", "These states are calculated without spin–orbit coupling, which would split Br 4p.", "The remaining notes are on the crystal's structure and ground state.", "In our tests on five chlorides and bromides, the gap in r²SCAN with a U was up to 1.5 eV too narrow.", "r²SCAN+U+rVV10 can choose the wrong magnetic order, or give one to a crystal that really has none."], "caution": "The crystal's structure or ground state is in some doubt; see the notes after the results.", "structure": {"cell": {"a": 8.067, "b": 9.531, "c": 10.919}, "sites": [["K", "8f", 0.25, 0.25, 0.25], ["Ni", "4a", 0, 0, 0], ["Br", "8h", 0, 0.2608, 0], ["Cl", "8i", 0, 0, 0.2109]], "relaxed_in": "r²SCAN+U+rVV10 (U = 2.4 eV on Ni)", "starting_structure": "a calculated one from the Alexandria database"}, "values": {"filled_shells": {"K 3p": {"electrons_per_atom": 6.0, "centre_eV": -12.02, "lower_mark_eV": -12.1, "upper_mark_eV": -11.9}, "Ni 3d": {"electrons_per_atom": 8.2, "centre_eV": -3.97, "lower_mark_eV": -5.6, "upper_mark_eV": -1.9}, "Br 4p": {"electrons_per_atom": 5.6, "centre_eV": -1.27, "lower_mark_eV": -3.0, "upper_mark_eV": -0.4}, "Cl 3p": {"electrons_per_atom": 5.7, "centre_eV": -2.2, "lower_mark_eV": -3.7, "upper_mark_eV": -0.9}}, "shares_within_0.3_eV_of_the_valence_band_top_percent": {"Br 4p": 53, "Cl 3p": 34, "Ni 3d": 12, "the rest": 1}, "shares_within_0.3_eV_of_the_conduction_band_bottom_percent": {"Ni 3d": 90, "the rest": 10}, "shares_of_the_highest_filled_state_percent": {"Br 4p": 55, "Cl 3p": 33, "Ni 3d": 11, "the rest": 1}, "shares_of_the_lowest_empty_state_percent": {"Ni 3d": 88, "the rest": 12}}, "ground_state": {"method": "r²SCAN+U+rVV10", "program": "our DFT code", "energy_above_hull_meV_per_atom": 128, "magnetic_order": "antiferromagnetic"}, "notes_on_the_results": {"notes": ["The highest energy at which K 3p holds most of the states is −11.89 eV, and the next band begins 6.10 eV above that.", "The remaining notes are on the crystal's structure and ground state.", "The electrons with a U may settle in several states, and this is the lowest that a search found in this cell."]}, "run_times": {"this_property": ["Our DFT code, r²SCAN+U+rVV10 single point with density of states (14 atoms, 48 k-points, 486-point k-mesh for the density of states, spin-polarised): 36 s on 16 vCPUs (Intel Xeon)."]}}